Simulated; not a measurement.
{"molecule": "BMe(OtBu)", "what": "The cross section and rate for the ionisation of (tert-butoxo)(methyl)boron by electrons, with its polarisability, in the gas", "formula": "C5H12BO", "ligands": {"Me": "methyl", "OtBu": "tert-butoxo"}, "about": "Each species is calculated as one molecule in vacuum, in its lowest form found. Molecules are chosen to fill series, and some have never been made.", "series": ["The ions of MMe(OtBu), in the gas", "The ions of B(OtBu)X, in the gas", "The ions of BMeX, in the gas"], "method": {"structure": "The lowest form found of the neutral, a doublet, from starts that the learned potential OrbMol-v2 proposed. It was relaxed in ωB97X-D3(BJ), in PySCF.", "cross_section": "The binary-encounter-Bethe (BEB) model of Kim and Rudd (Phys. Rev. A 50, 3954), a formula with no fitted constant, on the binding and kinetic energies of Hartree–Fock orbitals from PySCF 2.15.1. Those are in def2-TZVP. The level with the largest share (99%) of the orbital that ωB97X-D3(BJ)'s ion lacks is moved to ωB97M-V's vertical ionisation energy, as is any that lies above that, and the others keep Hartree–Fock's energies, which are often too deep. The rates depend strongly on those levels, so they're rougher than the peak. It's the total over all the ions that a collision gives, but leaves out excitation followed by autoionisation. Orbitals of like energies are listed together.", "on_G₀W₀'s_levels": "The same sum, on ωB97X-D3(BJ)'s orbitals in that basis, with their binding energies from PySCF's G₀W₀ (density-fitted, by analytic continuation), and with no level moved. Each estimates a band of the photoelectron spectrum, without spin–orbit coupling, though beyond about 20 eV a real band often breaks up into satellites. Levels that DFT puts deeper than 40 eV only keep DFT's energies, and are marked so. A level's make-up is Löwdin's, in the free atoms' orbitals. Each spin has levels of its own, which only roughly stand for the ion's multiplets.", "dipole_and_polarisability": "ωB97M-V without its VV10 term, in PySCF, with all electrons in x2c-TZVPPall and diffuse functions. The polarisability is the electronic part alone, from the dipole in small static fields."}, "checks_against_measurements": ["On 13 measured peak cross sections of main-group molecules (etchants, CO2 and halides of Si, Ga, Ge and Sn), BEB on Hartree–Fock's levels is off by a mean of 1.54 Å² (20.6%), and it misses the limits that were set beforehand (20% in values, 50% in their differences, and 85% of those with the right sign). Its mean signed error is -9.8%, and its largest is 3.71 Å². Its differences between related molecules are 38% off, and 10 of the 11 that are clearly not zero have the right sign. On those 13, BEB on G₀W₀'s levels is off by 22.7%, and misses the limits too. On 7 more (alcohols, oxides of nitrogen and C2H2), which are too few to judge, the two are off by 12.5% and 20.6%, or 16.1% and 19.5% with a rough value for SiMe4.", "The rates, and the cross sections away from the peak, aren't checked.", "On 240 measured photoelectron bands up to 20 eV, of 50 small closed-shell molecules with no metal (matched in order), G₀W₀ is off by a mean of 0.24 eV (1.6%) and at most 1.0 eV, which passes the limit of 3% that was set beforehand. On 58 measured first bands of closed shells, many with heavy atoms, G₀W₀ is off by a mean of 0.15 eV (1.3%) and at most 0.5 eV, which passes the limit of 3% that was set beforehand. Radicals' aren't checked.", "On 16 measured polarisabilities (of hydrides, halides, three metallocenes and OsO4), ωB97M-V is off by a mean of 0.31 Å³ (3.6%), which passes the limit of 6% that was set beforehand, as do its trends. It had no case like this one, so this counts as unchecked."], "vertical_ionisation_energy_eV": {"ωB97M-V": 6.82, "PBE0-D3(BJ)": 7.03, "r²SCAN-D4": 7.05, "B2GP-PLYP-D3(BJ)": 6.91, "CCSD(T)": 6.93}, "Hartree–Fock_orbitals_[binding_eV,kinetic_eV,electrons]": [[8.2, 31.5, 1, "moved to the ionisation energy"], [12.3, 45.2, 2], [12.6, 42.2, 1], [12.8, 38.0, 1], [13.2, 38.3, 1], [13.7, 37.6, 2], [14.0, 36.1, 2], [14.1, 28.6, 2], [14.3, 33.8, 1], [14.6, 26.1, 3], [15.1, 26.4, 1], [15.1, 31.1, 2], [15.5, 31.0, 3], [15.9, 30.9, 1], [17.1, 33.2, 3], [17.5, 34.3, 1], [18.4, 40.7, 2], [21.6, 44.8, 2], [25.6, 34.6, 6], [29.3, 40.2, 2], [37.3, 69.7, 2], [207.1, 296.7, 2], [305.6, 435.9, 10], [559.5, 794.3, 2]], "BEB_cross_section_Å²": {"8 eV": 0.198, "10 eV": 0.524, "12 eV": 0.794, "15 eV": 1.7, "20 eV": 5.18, "30 eV": 10.6, "50 eV": 15.3, "70 eV": 16.5, "100 eV": 16.2, "200 eV": 13.0, "500 eV": 7.65, "1000 eV": 4.65}, "its_peak": {"eV": 77, "Å²": 16.5}, "BEB_rate_coefficient_for_Maxwellian_electrons_m³_per_s": {"kT = 2 eV": {"value": 6.2e-16, "with_the_methods'_highest_and_lowest_ionisation_energies": [5.4e-16, 6.2e-16]}, "kT = 3 eV": {"value": 3.5e-15, "with_the_methods'_highest_and_lowest_ionisation_energies": [3.2e-15, 3.5e-15]}, "kT = 5 eV": {"value": 2e-14, "with_the_methods'_highest_and_lowest_ionisation_energies": [1.9e-14, 2e-14]}, "kT = 10 eV": {"value": 1.1e-13, "with_the_methods'_highest_and_lowest_ionisation_energies": [1e-13, 1.1e-13]}}, "on_G₀W₀'s_levels": {"G₀W₀_levels_[binding_eV,kinetic_eV,electrons,make-up]": [[7.2, 31.8, 1, "47% B 2p, 22% B 2s"], [11.3, 48.6, 2, "43% C 2p, 38% O 2p"], [11.8, 43.7, 2, "59% C 2p"], [12.4, 39.7, 1, "54% C 2p"], [12.7, 40.7, 1, "48% C 2p, 20% H 1s"], [13.0, 37.0, 3, "47% C 2p, 29% H 1s"], [13.4, 29.2, 2, "57% C 2p, 41% H 1s"], [13.4, 36.6, 1, "46% C 2p, 29% H 1s"], [14.0, 26.6, 3, "59% C 2p, 35% H 1s"], [14.3, 28.7, 2, "54% C 2p, 29% H 1s"], [14.3, 30.4, 3, "53% C 2p, 30% H 1s"], [14.7, 33.0, 2, "52% C 2p, 27% H 1s"], [15.8, 32.5, 4, "55% C 2p"], [16.8, 38.0, 2, "50% C 2p"], [19.5, 46.4, 2, "34% O 2p, 20% C 2s"], [22.6, 35.4, 6, "47% C 2s, 32% H 1s"], [25.5, 41.8, 2, "55% C 2s"], [31.6, 69.8, 2, "61% O 2s"], [186.7, 296.2, 2, "99% B 1s", "DFT's"], [279.7, 435.5, 10, "99% C 1s", "DFT's"], [523.3, 793.8, 2, "100% O 1s", "DFT's"]], "BEB_cross_section_Å²": {"8 eV": 0.112, "10 eV": 0.404, "12 eV": 0.719, "15 eV": 2.19, "20 eV": 6.28, "30 eV": 12.3, "50 eV": 17.3, "70 eV": 18.4, "100 eV": 17.9, "200 eV": 14.2, "500 eV": 8.34, "1000 eV": 5.06}, "its_peak": {"eV": 74, "Å²": 18.4}, "BEB_rate_coefficient_for_Maxwellian_electrons_m³_per_s": {"kT = 2 eV": 5.6e-16, "kT = 3 eV": 3.7e-15, "kT = 5 eV": 2.3e-14, "kT = 10 eV": 1.2e-13}, "agreement": "Its first level, at 7.22 eV, is 6% above ωB97M-V's vertical ionisation energy. Its peak is 11% above that on Hartree–Fock's levels, and its rate at kT = 3 eV is 7% above theirs."}, "in_ωB97M-V": {"dipole_moment_D": 1.38, "mean_polarisability_Å³": 13.1}, "atoms_in_ωB97X-D3(BJ)_Å": "B 0.000 0.000 0.000; C 0.575 0.603 1.331; H 1.396 1.304 1.110; H 1.011 -0.193 1.957; H -0.197 1.134 1.917; C -3.317 -0.008 -1.567; C -1.849 -0.422 -1.596; C -1.127 0.187 -2.795; C -1.703 -1.942 -1.569; O -1.276 0.126 -0.374; H -3.840 -0.382 -2.461; H -3.405 1.088 -1.540; H -3.813 -0.417 -0.673; H -1.575 -0.173 -3.734; H -0.062 -0.092 -2.784; H -1.203 1.285 -2.771; H -2.174 -2.387 -2.460; H -0.640 -2.225 -1.555; H -2.189 -2.358 -0.673", "run_times": ["ωB97X-D3(BJ) relaxations of a neutral species, with its vibrations, and its single points in four functionals and with spin–orbit coupling, and its ions at that structure, its Hartree–Fock orbitals and its dipole in small fields, in PySCF (19 atoms): 749 s on 8 vCPUs (Intel Xeon).", "ωB97X-D3(BJ) single points of a neutral and its cation, with the neutral's Hartree–Fock orbitals and G0W0 levels, in PySCF (19 atoms): 130 s on 8 vCPUs (AMD EPYC)."]}